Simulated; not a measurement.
{"formula": "Mg3ZnS4", "space_group": "P-43m", "property": "Seebeck coefficient against doping and temperature", "of": {"carriers": "holes"}, "method": {"name": "Boltzmann equation at a constant relaxation time, on HSE06's bands with spin–orbit coupling, as our own script fitted them to its levels and r²SCAN's", "program": "The DFT code and BoltzTraP2 26.3.1"}, "notes": ["BoltzTraP2 interpolated the bands from 89 k-points that symmetry leaves distinct, and misses further points near the edges by about 2 meV.", "Each mass is that of one parabolic band with as many holes and the same conductivity or Seebeck coefficient.", "While one sign of carrier conducts, the coefficient depends on how the relaxation time changes with energy, and not on its length. The second set of values has scattering in proportion to the density of states, which in doped crystals missed measurements by more, nearly always falling short, and sometimes had the wrong sign.", "Doping only moves the Fermi level in the static crystal's bands, which is crude at 10²¹ per cm³. Phonon drag and polarons are left out, and whether the crystal can be so doped or so heated isn't calculated.", "The remaining notes are on the crystal's structure and ground state.", "The gap in r²SCAN is typically 20 to 30% too narrow, by our tests."], "caution": "Some of these results are doubtful; see the notes after them.", "values": {"net_doping_per_cm3": [1e+18, 1e+19, 1e+20, 1e+21], "seebeck_coefficient_microvolt_per_K": {"300 K": [652, 455, 266, 112], "600 K": [760, 562, 366, 182], "900 K": [811, 613, 416, 223]}, "seebeck_coefficient_with_scattering_by_density_of_states_microvolt_per_K": {"300 K": [568, 371, 190, 74], "600 K": [689, 491, 298, 132], "900 K": [750, 552, 356, 172]}, "conductivity_over_relaxation_time_1e18_per_ohm_m_s": {"300 K": [0.018, 0.18, 1.8, 19], "600 K": [0.018, 0.19, 1.9, 19], "900 K": [0.018, 0.18, 1.8, 18]}, "fermi_level_below_the_valence_band_top_eV": {"300 K": [-0.12, -0.06, 0.0, 0.1], "600 K": [-0.31, -0.19, -0.07, 0.08], "900 K": [-0.52, -0.34, -0.16, 0.04]}, "conductivity_mass_in_electron_masses": {"300 K": [1.5, 1.5, 1.5, 1.5], "600 K": [1.5, 1.5, 1.5, 1.5], "900 K": [1.6, 1.6, 1.6, 1.6]}, "seebeck_mass_in_electron_masses": {"300 K": [3.4, 3.4, 3.6, 4.1], "600 K": [4.0, 4.0, 4.0, 4.1], "900 K": [3.9, 3.9, 3.9, 3.9]}, "highest_power_factor_over_relaxation_time_1e10_W_per_m_K2_s": {"300 K": 23, "600 K": 62, "900 K": 90}, "doping_at_that_power_factor_per_cm3": {"300 K": 1e+21, "600 K": 1e+21, "900 K": 1e+21}, "seebeck_coefficient_at_that_power_factor_microvolt_per_K": {"300 K": 112, "600 K": 182, "900 K": 223}, "gap_of_these_bands_eV": 4.07}, "structure": {"cell": {"a": 5.594}, "sites": [["Mg", "3c", 0, 0.5, 0.5], ["Zn", "1a", 0, 0, 0], ["S", "4e", 0.2437, 0.2437, 0.2437]], "relaxed_in": "r²SCAN", "starting_structure": "a calculated one from the Alexandria database"}, "ground_state": {"method": "r²SCAN", "program": "dft", "energy_above_hull_meV_per_atom": 35, "magnetic_order": "none"}, "notes_on_the_results": {"notes": ["The bands are r²SCAN's, corrected by a fit to HSE06's own levels at 53 k-points. Near the edges the fit misses a point that is left out of it by about 1 meV, on average.", "The bands have a gap of 4.07 eV, against a gap of 3.55 eV in r²SCAN with spin–orbit coupling.", "Within 0.3 eV of their top, the valence bands have maxima at Γ (one valley, shared by 2 bands) and at Γ (one valley, 0.09 eV lower).", "The highest power factor is sought among the dopings of 10¹⁷ to 10²¹ per cm³ that give the coefficient the carriers' own sign, and leave the Fermi level within 0.5 eV of the gap. At 300, 600 and 900 K it is still rising at one of those limits."], "on_the_method": {"known_error": "In our only tests with gaps over 1 eV in r²SCAN, on three oxides and TiCoSb, whose gaps reach 2.2 eV, it fell short of all 14 measured coefficients, typically by a third."}}, "run_times": {"this_property": ["r²SCAN+SOC single point with band energies, 3 runs (8 atoms, 54 k-points): from 13 s (bands at 6 k-points) to 20 s (bands at 19 k-points) on 4 vCPUs (AMD EPYC), summing to 47 s.", "r²SCAN+SOC single point with band energies, 2 runs (8 atoms, 54 k-points): 13 s (bands at 33 k-points) and 15 s (bands at 59 k-points) on 16 vCPUs (AMD EPYC).", "Gaussian-process model of a hybrid's correction to the bands, 3 runs: 1 to 2 s each on 4 vCPUs (AMD EPYC), summing to 5 s.", "HSE06+SOC single point with band energies, 2 runs (8 atoms, 32 k-points, light settings): 2.2 min (bands at 20 k-points) and 3.5 min (bands at 27 k-points) on 16 vCPUs (AMD EPYC).", "BoltzTraP2, band interpolation and Boltzmann transport (8 atoms, 24 bands, 89 irreducible k-points): 7 s on 4 vCPUs (AMD EPYC).", "BoltzTraP2, band interpolation and search for valleys (8 atoms, 24 bands, 89 irreducible k-points): 3 s on 4 vCPUs (AMD EPYC).", "Together these used 1.7 vCPU-hours."]}}